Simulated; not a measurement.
{"formula": "Zr0.1Hf0.9O2", "space_group": "P2_1/c", "property": "random alloy", "of": {"alloy": "Zr1-xHfxO2", "x": 0.9}, "method": {"name": "r²SCAN on a special quasirandom cell of 120 atoms, at 0 K and without the entropy of mixing; the gap is HSE06's without spin–orbit coupling, self-consistent on one k-point, plus what a dense mesh adds in the end members, and with degenerate band edges averaged", "program": "The DFT code, and icet 4.0 for the arrangement"}, "notes": ["A point with no name holds a band edge of an end member, and in the alloy may lie on a valley's slope.", "In our tests two codes' mixing energies differed by up to 1.3 meV per atom, which here would be 0.04 eV in the interaction parameter.", "The cell holds only 4 Zr atoms, so it is a rough stand-in for a random alloy, above all for the bowing.", "The distances are means over each shared site's 7 nearest atoms.", "The formation energy is relative to hcp Hf, ω-Zr (lower in r²SCAN than its usual form) and O₂ molecules.", "Our list of phases has no other structure of this formula, so none was compared.", "Coordinates of k are in the reciprocal axes of the conventional cell."], "values": {"band_gap_eV": 5.58, "band_gap_with_spin_orbit_eV": 5.58, "gap_type": "indirect", "valence_top_at": "Γ", "conduction_bottom_at": "zone-boundary point k = (0.5, 0, 0)", "least_direct_gap_eV": 5.65, "gaps_to_the_conduction_edge_at_other_points_eV": {"near k = (0.45, 0, 0.14)": 5.6}, "bowing_at_this_x_eV": 0.61, "end_members_gaps_in_this_structure_eV": {"ZrO2": 5.21, "HfO2": 5.68}, "mixing_energy_meV_per_atom": 0.2, "interaction_parameter_eV_per_shared_site": 0.006, "formation_energy_eV_per_atom": -3.796, "density_g_per_cm3": 9.66, "volume_Å3_per_atom": 11.56, "volume_above_vegards_law_percent": 0.0, "mean_nearest_neighbour_distances_Å": {"Zr–O": 2.16, "Hf–O": 2.15}}, "structure": {"cell": {"a": 5.118, "b": 5.186, "c": 5.299, "beta": 99.47}, "sites": [[{"Zr": 0.1, "Hf": 0.9}, "4e", 0.2238, 0.0419, 0.2916], ["O", "4e", 0.0519, 0.7424, 0.5216], ["O", "4e", 0.4301, 0.1664, 0.6558]], "relaxed_in": "r²SCAN", "starting_structure": "one between the relaxed ZrO2 and HfO2, both begun in the structure of ZrO2, which is a measured one from the Crystallography Open Database"}, "ground_state": {"method": "r²SCAN", "program": "dft", "energy_above_hull_meV_per_atom": 0}, "notes_on_the_results": {"notes": ["The structure is the supercell's average, in ZrO2's symmetry, and the atoms lie up to 0.02 Å from its sites. A learned potential took the relaxation's first steps, and DFT finished it."], "on_the_method": {"known_error": "In our tests on crystals other than halides to which it gave 4 to 6 eV, HSE06 missed 14 measured band gaps by 0.4 eV on average, nearly always too narrow, and 28 edges of absorption by as much, either way."}}, "run_times": {"this_property": ["r²SCAN single point, 6 runs (12 atoms): from 11 s (280 k-points) to 52 s (72 k-points, spin-polarised) on 4 vCPUs, summing to 2.2 min.", "r²SCAN relaxation, 2 runs (12 atoms, 72 k-points): 70 s (6 steps) and 83 s (7 steps) on 4 vCPUs.", "r²SCAN relaxation (120 atoms, 2×2×2 k-mesh, 6 steps): 27 min on 16 vCPUs (AMD EPYC).", "r²SCAN single point with band energies, 3 runs: from 5 s (12 atoms, 72 k-points, bands at 148 k-points) to 6.2 min (120 atoms, 1 k-point, bands at 4 k-points) on 16 vCPUs, summing to 6.5 min.", "r²SCAN single point with band energies, 7 runs (12 atoms): from 5 s to 16 s (both of those: 72 k-points, bands at 10 k-points) on 4 vCPUs, summing to 59 s.", "The learned potential PET-MAD, relaxations of the shaken end members, with the choice of their supercell (120 atoms): 38 s on 4 vCPUs (Intel Xeon).", "HSE06 single point with band energies, 4 runs (12 atoms, bands at 4 k-points): from 52 s to 81 s (both of those: 10 k-points) on 16 vCPUs (AMD EPYC), summing to 4.2 min.", "icet and the learned potential PET-MAD, search for a special quasirandom structure, and its relaxation to start DFT from (120 atoms): 49 s on 4 vCPUs (AMD EPYC).", "r²SCAN+SOC single point with band energies, 2 runs (12 atoms, 10 k-points, bands at 4 k-points): 40 to 71 s each on 4 vCPUs (AMD EPYC).", "HSE06 single point with unfolded bands (120 atoms, 1 k-point, bands at 4 k-points): 99 min on 16 vCPUs (AMD EPYC).", "Together these used 37 vCPU-hours.", "Its runs, timed or not, include those on its pure end members."]}}